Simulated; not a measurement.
{"formula": "CaMgP", "space_group": "I4/mmm", "property": "plasma frequency and Fermi velocity", "method": {"name": "r²SCAN", "program": "The DFT code and BoltzTraP2 26.3.1", "known_error": "In our tests on 28 metals, its plasma frequencies missed the measured ones by 13% in the median and were mostly too high, most of all in the magnets Fe and FeSn, at 1.7 and 2.6 times the measured."}, "notes": ["BoltzTraP2 interpolated the bands from 387 irreducible k-points. The sums over the Fermi surface are at 300 K, without spin–orbit coupling. The plasma frequency is Drude's, unscreened. All electrons are taken to have one mean free path λ, which isn't calculated. Correlations that make electrons heavier are left out."], "caution": "Some of these results are doubtful; see the notes after them.", "structure": {"cell": {"a": 4.127, "c": 14.946}, "sites": [["Ca", "4e", 0, 0, 0.1721], ["Mg", "4c", 0, 0.5, 0], ["P", "4e", 0, 0, 0.3714]], "relaxed_in": "r²SCAN", "starting_structure": "a calculated one from the Alexandria database"}, "values": {"plasma_frequency_eV": 0.77, "rms_fermi_velocity_1e5_m_per_s": 2.3, "resistivity_times_mean_free_path_1e-16_ohm_m2": 200}, "ground_state": {"method": "r²SCAN", "program": "dft", "energy_above_hull_meV_per_atom": 52, "magnetic_order": "none"}, "notes_on_the_results": {"notes": ["On their own k-mesh, these sums have 0.091 states per eV and atom at the Fermi level.", "The resistivity times λ is 207 × 10⁻¹⁶ Ω m² in the ab plane and 188 along c, with a harmonic mean of 200.", "In this method it has few carriers, whose number rests on a slight overlap of the bands, so these figures are only rough.", "The remaining notes are on the crystal's structure and ground state.", "The ground state's bands, in r²SCAN, touch or overlap only slightly, and that functional can close a real gap."]}, "run_times": {"this_property": ["r²SCAN single point with band energies, 2 runs (6 atoms, 400 k-points): 9 s (bands at 65 k-points) and 11 s (bands at 161 k-points) on 4 vCPUs (AMD EPYC).", "r²SCAN single point with band energies, 3 runs (6 atoms, 400 k-points): from 6 s (bands at 320 k-points) to 7 s (bands at 387 k-points) on 16 vCPUs (AMD EPYC), summing to 19 s.", "BoltzTraP2, band interpolation and Boltzmann transport, 3 runs (6 atoms, 3 bands): from 2 s (65 irreducible k-points) to 3 s (387 irreducible k-points) on 4 vCPUs (Intel Xeon), summing to 8 s.", "Together these used 6.9 vCPU-minutes."]}}